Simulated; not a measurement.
{"formula": "C11H12N4O8Zn2", "space_group": "P-1", "property": "band gap", "method": {"name": "HSE06, without phonons or spin–orbit coupling, but for the values that name the coupling", "program": "dft", "known_error": "In our tests on 150 semiconductors to which it gave 1 to 4 eV, HSE06 missed the measured gap by 0.3 eV on average, and was up to about 1 eV too narrow in ionic ones."}, "notes": ["HSE06's band edges were sought on its k-mesh, at points where the ground state's bands lie at or near their edges, and where its own levels pointed to a narrower gap. So a place that symmetry doesn't fix is usually taken from those bands, and is only rough.", "Coordinates of k are in the reciprocal axes of the conventional cell."], "caution": "The crystal's structure or ground state is in some doubt; see the notes after the results.", "values": {"band_gap_eV": 3.23, "gap_type": "indirect, but nearly direct", "valence_top_at": "near k = (−0.11, 0.15, 0.44)", "conduction_bottom_at": "zone-boundary point k = (0.5, 0.5, 0.5)", "least_direct_gap_eV": 3.24, "least_direct_gap_at": "zone-boundary point k = (0, 0, 0.5)", "band_gap_with_spin_orbit_eV": 3.23}, "structure": {"cell": {"a": 7.558, "b": 8.7, "c": 11.013, "alpha": 80.48, "beta": 83.75, "gamma": 74.58}, "sites": [["Zn", "2i", 0.02, 0.2987, 0.3075], ["Zn", "2i", 0.1127, 0.0269, 0.6015], ["C", "2i", 0.0059, 0.9244, 0.9923], ["C", "2i", -0.004, 0.6212, 0.3669], ["C", "2i", 0.0391, 0.8727, 0.8685], ["C", "2i", 0.2209, 0.71, 0.2758], ["C", "2i", 0.2481, 0.5508, 0.2583], ["C", "2i", 0.3468, 0.2188, 0.8852], ["C", "2i", 0.3387, 0.6817, 0.5634], ["C", "2i", 0.3578, 0.7932, 0.2311], ["C", "2i", 0.4669, 0.4564, 0.8569], ["C", "2i", 0.4258, 0.2963, 0.1911], ["C", "2i", 0.4892, 0.5792, 0.494], ["O", "2i", 0.0364, 0.2373, 0.1443], ["O", "2i", 0.1331, 0.9409, 0.7866], ["O", "2i", 0.0971, 0.0926, 0.4129], ["O", "2i", 0.232, 0.6115, 0.634], ["O", "2i", 0.3283, 0.8305, 0.5468], ["O", "2i", 0.3332, 0.5239, 0.9177], ["O", "2i", 0.3568, 0.114, 0.6033], ["O", "2i", 0.359, 0.9311, 0.2482], ["N", "2i", 0.0573, 0.7527, 0.3473], ["N", "2i", 0.1062, 0.4933, 0.3153], ["N", "2i", 0.4004, 0.4666, 0.1986], ["N", "2i", 0.4945, 0.296, 0.8366], ["H", "2i", 0.0185, 0.1635, 0.93], ["H", "2i", 0.1322, 0.386, 0.5825], ["H", "2i", 0.2004, 0.0268, 0.3674], ["H", "2i", 0.255, 0.2934, 0.9473], ["H", "2i", 0.27, 0.2075, 0.8101], ["H", "2i", 0.3262, 0.2799, 0.1333], ["H", "2i", 0.4041, 0.0988, 0.9334], ["H", "2i", 0.4302, 0.0759, 0.6751], ["H", "2i", 0.4195, 0.3632, 0.5686], ["H", "2i", 0.4508, 0.1216, 0.5357], ["H", "2i", 0.4351, 0.7502, 0.8468], ["H", "2i", 0.4095, 0.2318, 0.2839]], "relaxed_in": "r²SCAN+rVV10", "starting_structure": "a measured one from the Crystallography Open Database"}, "ground_state": {"method": "r²SCAN+rVV10", "program": "dft", "energy_above_hull_meV_per_atom": 159, "band_gap_eV": 2.37, "magnetic_order": "none"}, "notes_on_the_results": {"notes": ["Spin–orbit coupling doesn't change the gap in r²SCAN on this structure, and so is taken not to change HSE06's.", "The remaining notes are on the crystal's structure and ground state.", "Its volume ends 7% smaller than in the measured structure from which it began."]}, "run_times": {"this_property": ["HSE06 single point with band energies (74 atoms, 18 k-points, bands at 7 k-points): 44 s on 32 vCPUs (AMD EPYC).", "r²SCAN single point, 2 runs (74 atoms): 11 s (18 k-points) and 21 s (60 k-points) on 16 vCPUs (AMD EPYC).", "r²SCAN single point with band energies, 2 runs (74 atoms, 18 k-points): 29 s (bands at 60 k-points) and 42 s (bands at 96 k-points) on 16 vCPUs (AMD EPYC).", "r²SCAN+SOC single point with band energies (74 atoms, 18 k-points, with a search for the band edges over many further k-points): 44 s on 16 vCPUs (AMD EPYC).", "Together these used 63 vCPU-minutes.", "Of these, the runs added for a study of the band edges with spin–orbit coupling (methods run: r²SCAN, r²SCAN+SOC) used 39 vCPU-minutes.", "A calculation may also rest on runs that weren't added for it."]}}